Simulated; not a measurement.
{"formula": "Mn3Pt12Al", "space_group": "P4/mmm", "property": "plasma frequency and Fermi velocity", "method": {"name": "r²SCAN", "program": "The DFT code and BoltzTraP2 26.3.1", "known_error": "In our tests on 28 metals, its plasma frequencies missed the measured ones by 13% in the median and were mostly too high, most of all in the magnets Fe and FeSn, at 1.7 and 2.6 times the measured."}, "notes": ["BoltzTraP2 interpolated the bands from 1467 irreducible k-points. The sums over the Fermi surface are at 300 K, without spin–orbit coupling. The plasma frequency is Drude's, unscreened. All electrons are taken to have one mean free path λ, which isn't calculated. Correlations that make electrons heavier are left out.", "These are the figures of the magnetic order that is given, and can change much with that order.", "The remaining notes are on the crystal's structure and ground state.", "r²SCAN can give a metal moments that are too large, or that the real one lacks, and can choose the wrong order."], "values": {"plasma_frequency_eV": 4.55, "rms_fermi_velocity_1e5_m_per_s": 3.94, "resistivity_times_mean_free_path_1e-16_ohm_m2": 10.4, "lowest_plasma_frequency_eV": 4.13, "highest_plasma_frequency_eV": 4.74, "resistivity_times_mean_free_path_along_best_axis_1e-16_ohm_m2": 9.67, "resistivity_times_mean_free_path_along_worst_axis_1e-16_ohm_m2": 12.3, "spin_polarisation_of_current_percent": 12}, "structure": {"cell": {"a": 3.906, "c": 15.606}, "sites": [["Mn", "1a", 0, 0, 0], ["Mn", "2g", 0, 0, 0.2506], ["Pt", "1c", 0.5, 0.5, 0], ["Pt", "1d", 0.5, 0.5, 0.5], ["Pt", "2h", 0.5, 0.5, 0.2513], ["Pt", "4i", 0, 0.5, 0.1254], ["Pt", "4i", 0, 0.5, 0.3769], ["Al", "1b", 0, 0, 0.5]], "relaxed_in": "r²SCAN", "starting_structure": "a calculated one from the Alexandria database"}, "ground_state": {"method": "r²SCAN", "program": "dft", "energy_above_hull_meV_per_atom": 5, "magnetic_order": "ferromagnetic"}, "notes_on_the_results": {"notes": ["The plasma frequency is 4.74 eV in the ab plane and 4.13 along c, with a root mean square of 4.55.", "The resistivity times λ is 9.67 × 10⁻¹⁶ Ω m² in the ab plane and 12.3 along c, with a harmonic mean of 10.4.", "The mean plasma frequency is 3.40 eV for the majority spin and 3.03 eV for the minority spin, which add in squares. In these sums the two spins have 0.45 and 0.31 states per eV and atom, with root-mean-square velocities of 3.84 and 4.09 × 10⁵ m/s. With one relaxation time, the current's spin polarisation is 12%, in favour of the majority spin."]}, "run_times": {"this_property": ["r²SCAN single point with band energies, 20 runs (16 atoms, 1,152 k-points, spin-polarised): from 44 s (bands at 44 k-points) to 90 s (bands at 244 k-points) on 16 vCPUs, summing to 25 min.", "BoltzTraP2, band interpolation and Boltzmann transport, 5 runs (16 atoms, 26 bands): from 5 s (44 irreducible k-points) to 28 s (1,467 irreducible k-points) on 4 vCPUs (AMD EPYC), summing to 60 s.", "Together these used 6.6 vCPU-hours."]}}